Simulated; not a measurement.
{"material": "amorphous TaYO₄ on SiGe₃", "family": "amorphous insulators on silicon, germanium and other cubic channels", "design": {"channel": "SiGe3", "host": "Ta", "guest": "Y", "share": 0.5, "nitrogen": 0}, "what": "one periodic stack of amorphous TaYO₄ and SiGe₃(001), with two interfaces", "formula": "Ta19Y19Ge64O92Si24", "method": "A stack is periodic, with two abrupt interfaces on SiGe₃(001), and has no native oxide, interlayer, hydrogen or fixed charge. The insulator has just enough extra anions to take the electrons of the faces' cut bonds. The channel is an unstrained, ordered cell of eight atoms, and not a random alloy. The insulator was melted and quenched between the faces by the learned potential PET-MAD, with every mass set to 25 u, under restraints that keep the channel whole, its back bonds free of anions, the anions apart and the film unpolarised. Then r²SCAN relaxed it for up to about eight steps at one k-point, with the channel's inner planes held, and lined up the two sides by the potentials at their atoms. The insulator's edges are medians over 6 cells of the glass alone, which PET-MAD quenched and r²SCAN relaxed. They are from PBE0 with 1/ε∞ of exact exchange, in one snapshot of PET-MAD's zero-point and 300 K vibrations. The channel's edges are HSE06's at r²SCAN's lattice, with the valence edge raised as spin–orbit coupling raises r²SCAN's. The code is our DFT code, but for the channel's lattice and spin–orbit shift and the glass's ε∞, which are VASP's.", "check_against_measurements": {"summary": "This method failed its check, against internal photoemission from one group on 12 channels and photoemission from seven groups on silicon. Between channels, a change in the insulator's conduction edge over the channel's valence edge was 0.68 eV off (root mean square), where 0.5 was allowed and predicting no change gives 0.70. A change of insulator was 0.69 eV off for electrons, against 0.64, and 0.87 for holes, against 0.92. Without silica, both were about twice as far off as predicting no change. Against internal photoemission, the conduction edges of insulators other than silica lay 0.5 eV too low on silicon, on average, and 0.5 eV too high on germanium. Barriers for holes were 0.7 eV too high on average, and Al₂O₃'s and HfO₂'s on silicon 0.9 to 2.3 eV too high. Nine of the alloy channels weren't compared, SiGe among them. The channel's gap, which the barrier for electrons subtracts, is unchecked, as are the density, the permittivity and the bonds.", "properties": {}}, "caveats": ["The potential feels no long-range field, and it sets where the ions near the interface end up, and so the interface's dipole. Melting eight pairs again in r²SCAN moved their mean barriers by up to 0.7 eV, and the standard errors leave that out.", "A stack has a gap if r²SCAN gives it over 0.3 eV at its one k-point. The others are averaged in, and the mean is unsound if they are the majority.", "By our own rule, a cell is partly crystallised if its cations' strongest Bragg peak is over half a perfect crystal's. Glassy ones have 0.15 to 0.4 of it, and some lie between.", "The hybrid's gaps of these glasses can miss those of real films by about 2 eV either way. Silica's is 9.9 eV against a measured 8.9 (Afanas'ev and Stesmans, 2000)."], "this_stack": {"electron_barrier_ev": 1.91, "hole_barrier_ev": 3.202, "r2scan_gap_at_one_k_point_ev": 1.145}, "mean_of_all_stacks": {"electron_barrier_ev": 1.85, "hole_barrier_ev": 3.262, "percent_with_a_gap": 100.0}, "partly_crystallised": false, "strongest_bragg_peak_of_the_cations": 0.208, "mean_atom_of_the_channel_faces": {"bonds_to_insulator_anions": 2.0, "bonds_to_insulator_cations": 0.062, "bonds_along_the_face": 0.0, "share_with_under_four_bonds": 0.0}, "largest_force_left_ev_angstrom": 0.094, "quench_ps": 13.8, "structure_from_learned_potential": {"lattice_angstrom": [[11.229, 0.0, 0.0], [0.0, 11.229, 0.0], [0.0, 0.0, 30.967]], "sites_fractional": [["Ge", 0.0255, 0.0257, 0.4513], ["Ge", 0.2347, 0.2641, 0.4517], ["Ge", 0.9784, 0.4713, 0.4426], ["Ge", 0.2541, 0.78, 0.4596], ["Ge", 0.4776, 0.9816, 0.4602], ["Ge", 0.7607, 0.2722, 0.4519], ["Ge", 0.5222, 0.5108, 0.4592], ["Ge", 0.746, 0.7185, 0.4612], ["Ge", 0.3733, 0.1256, 0.412], ["Ge", 0.3674, 0.6241, 0.4165], ["Ge", 0.8725, 0.1265, 0.4084], ["Ge", 0.8695, 0.6255, 0.4049], ["Si", 0.1196, 0.3679, 0.3996], ["Si", 0.1369, 0.8877, 0.4062], ["Si", 0.6222, 0.3815, 0.4069], ["Si", 0.6281, 0.8711, 0.4165], ["Si", 0.2555, 0.0064, 0.3623], ["Si", 0.2506, 0.5018, 0.3646], ["Si", 0.7457, 0.9942, 0.367], ["Si", 0.7471, 0.4988, 0.3618], ["Ge", 0.9936, 0.2444, 0.3596], ["Ge", 0.0044, 0.7565, 0.3645], ["Ge", 0.4992, 0.2504, 0.3649], ["Ge", 0.5005, 0.7485, 0.368], ["Ge", 0.1264, 0.1236, 0.3173], ["Ge", 0.3736, 0.3764, 0.3173], ["Ge", 0.1264, 0.6236, 0.3173], ["Ge", 0.3736, 0.8764, 0.3173], ["Ge", 0.6264, 0.1236, 0.3173], ["Ge", 0.8736, 0.3764, 0.3173], ["Ge", 0.6264, 0.6236, 0.3173], ["Ge", 0.8736, 0.8764, 0.3173], ["Ge", 0.0014, 0.9986, 0.271], ["Ge", 0.2486, 0.2514, 0.271], ["Ge", 0.0014, 0.4986, 0.271], ["Ge", 0.2486, 0.7514, 0.271], ["Ge", 0.5014, 0.9986, 0.271], ["Ge", 0.7486, 0.2514, 0.271], ["Ge", 0.5014, 0.4986, 0.271], ["Ge", 0.7486, 0.7514, 0.271], ["Ge", 0.3736, 0.1236, 0.2256], ["Ge", 0.3736, 0.6236, 0.2256], ["Ge", 0.8736, 0.1236, 0.2256], ["Ge", 0.8736, 0.6236, 0.2256], ["Si", 0.1264, 0.3764, 0.2256], ["Si", 0.1264, 0.8764, 0.2256], ["Si", 0.6264, 0.3764, 0.2256], ["Si", 0.6264, 0.8764, 0.2256], ["Si", 0.2486, 0.9986, 0.1813], ["Si", 0.2486, 0.4986, 0.1813], ["Si", 0.7486, 0.9986, 0.1813], ["Si", 0.7486, 0.4986, 0.1813], ["Ge", 0.0014, 0.2514, 0.1813], ["Ge", 0.0014, 0.7514, 0.1813], ["Ge", 0.5014, 0.2514, 0.1813], ["Ge", 0.5014, 0.7514, 0.1813], ["Ge", 0.1264, 0.1236, 0.136], ["Ge", 0.3736, 0.3764, 0.136], ["Ge", 0.1264, 0.6236, 0.136], ["Ge", 0.3736, 0.8764, 0.136], ["Ge", 0.6264, 0.1236, 0.136], ["Ge", 0.8736, 0.3764, 0.136], ["Ge", 0.6264, 0.6236, 0.136], ["Ge", 0.8736, 0.8764, 0.136], ["Ge", 0.0093, 0.9959, 0.0884], ["Ge", 0.2498, 0.2463, 0.0893], ["Ge", 0.0027, 0.5005, 0.0889], ["Ge", 0.2524, 0.7481, 0.0874], ["Ge", 0.5109, 0.996, 0.0888], ["Ge", 0.7462, 0.2504, 0.0898], ["Ge", 0.4971, 0.505, 0.0903], ["Ge", 0.7543, 0.7451, 0.088], ["Ge", 0.3816, 0.1199, 0.045], ["Ge", 0.375, 0.6203, 0.0402], ["Ge", 0.8687, 0.1154, 0.0474], ["Ge", 0.8739, 0.6141, 0.0398], ["Si", 0.1273, 0.3757, 0.0457], ["Si", 0.1465, 0.8828, 0.0405], ["Si", 0.6246, 0.3854, 0.048], ["Si", 0.6445, 0.8787, 0.0427], ["Si", 0.3006, 0.9798, 0.9952], ["Si", 0.2676, 0.4671, 0.9997], ["Si", 0.7887, 0.9781, 0.9963], ["Si", 0.7545, 0.4694, 0.9973], ["Ge", 0.993, 0.2454, 0.0053], ["Ge", 0.9964, 0.7686, 0.0012], ["Ge", 0.4883, 0.2734, 0.0039], ["Ge", 0.5063, 0.7642, 0.0004], ["O", 0.5241, 0.0505, 0.5068], ["O", 0.8441, 0.1551, 0.8708], ["O", 0.5093, 0.4159, 0.5055], ["Y", 0.4453, 0.6796, 0.5934], ["O", 0.3053, 0.1026, 0.7436], ["O", 0.8358, 0.7113, 0.5088], ["O", 0.2272, 0.5113, 0.6066], ["O", 0.4708, 0.787, 0.6709], ["Y", 0.4537, 0.8185, 0.8997], ["O", 0.9917, 0.9521, 0.7503], ["O", 0.4358, 0.9975, 0.8722], ["O", 0.1193, 0.7678, 0.8675], ["Ta", 0.7078, 0.6386, 0.9058], ["O", 0.6079, 0.4503, 0.7878], ["Y", 0.0027, 0.8128, 0.5414], ["O", 0.5873, 0.3103, 0.6861], ["O", 0.7704, 0.9781, 0.5552], ["O", 0.9222, 0.7104, 0.6755], ["O", 0.9593, 0.9426, 0.4908], ["O", 0.6458, 0.6968, 0.6047], ["O", 0.9009, 0.8906, 0.9815], ["O", 0.2316, 0.2432, 0.9034], ["O", 0.111, 0.8061, 0.6193], ["O", 0.0623, 0.023, 0.9039], ["O", 0.7808, 0.2071, 0.608], ["Y", 0.3674, 0.9627, 0.6888], ["O", 0.8525, 0.3401, 0.7985], ["Y", 0.8787, 0.5326, 0.5379], ["O", 0.8636, 0.5409, 0.6155], ["O", 0.1237, 0.1484, 0.4802], ["O", 0.5001, 0.9133, 0.7416], ["Ta", 0.627, 0.1819, 0.65], ["O", 0.5803, 0.6767, 0.8667], ["O", 0.2811, 0.0501, 0.9489], ["O", 0.0491, 0.1745, 0.7147], ["O", 0.5434, 0.216, 0.7742], ["O", 0.1579, 0.566, 0.6973], ["Y", 0.9493, 0.2046, 0.6548], ["Ta", 0.7776, 0.955, 0.795], ["O", 0.5486, 0.2349, 0.5911], ["Ta", 0.9343, 0.2153, 0.8261], ["O", 0.2687, 0.3833, 0.4841], ["O", 0.4016, 0.8808, 0.9794], ["Ta", 0.7122, 0.5483, 0.7479], ["O", 0.0435, 0.7267, 0.9466], ["O", 0.7473, 0.8676, 0.7434], ["O", 0.6277, 0.9744, 0.8157], ["Y", 0.7266, 0.2577, 0.7461], ["O", 0.1523, 0.5273, 0.8692], ["Ta", 0.1204, 0.0591, 0.748], ["O", 0.1223, 0.1366, 0.9971], ["O", 0.3374, 0.4277, 0.7509], ["Y", 0.4684, 0.6172, 0.811], ["O", 0.1434, 0.3307, 0.558], ["Ta", 0.7873, 0.667, 0.6395], ["O", 0.1705, 0.9677, 0.6901], ["O", 0.8431, 0.7959, 0.5995], ["Y", 0.4382, 0.0292, 0.8003], ["Ta", 0.6802, 0.8765, 0.5968], ["O", 0.0215, 0.3289, 0.8572], ["O", 0.1135, 0.4237, 0.7842], ["Y", 0.9607, 0.5098, 0.8227], ["O", 0.9496, 0.1748, 0.543], ["Y", 0.2022, 0.5394, 0.5301], ["O", 0.5969, 0.2749, 0.8705], ["Y", 0.0621, 0.6086, 0.6357], ["O", 0.5297, 0.8581, 0.5705], ["Ta", 0.1375, 0.1579, 0.5473], ["O", 0.8164, 0.3475, 0.9816], ["O", 0.578, 0.6781, 0.7571], ["Y", 0.7502, 0.2248, 0.9271], ["Ta", 0.1364, 0.9668, 0.6261], ["O", 0.8256, 0.1132, 0.7825], ["Ta", 0.7954, 0.1426, 0.5518], ["O", 0.6908, 0.6384, 0.6927], ["O", 0.1873, 0.5208, 0.9607], ["O", 0.0346, 0.6223, 0.5652], ["O", 0.8305, 0.6061, 0.7802], ["O", 0.3617, 0.6372, 0.5381], ["Ta", 0.5684, 0.387, 0.5616], ["O", 0.5676, 0.7337, 0.9493], ["O", 0.2978, 0.1446, 0.5456], ["Y", 0.9551, 0.8645, 0.8977], ["O", 0.2172, 0.9191, 0.7882], ["O", 0.3598, 0.7659, 0.8396], ["Ta", 0.5151, 0.3256, 0.8228], ["O", 0.0949, 0.6538, 0.7886], ["O", 0.7183, 0.2105, 0.5035], ["O", 0.9706, 0.0118, 0.644], ["O", 0.7921, 0.7718, 0.9156], ["O", 0.7829, 0.4253, 0.719], ["Y", 0.8964, 0.8944, 0.6929], ["Ta", 0.2062, 0.769, 0.8122], ["O", 0.4894, 0.1103, 0.676], ["O", 0.7624, 0.148, 0.6874], ["O", 0.7255, 0.4177, 0.5572], ["O", 0.3136, 0.6962, 0.9211], ["O", 0.1044, 0.9897, 0.563], ["Ta", 0.1673, 0.6363, 0.9142], ["O", 0.0818, 0.1433, 0.8028], ["Ta", 0.2054, 0.535, 0.7517], ["O", 0.8592, 0.3875, 0.4705], ["Y", 0.4506, 0.0451, 0.5704], ["O", 0.1558, 0.7414, 0.5009], ["O", 0.0323, 0.5169, 0.4921], ["O", 0.308, 0.666, 0.7715], ["Y", 0.416, 0.16, 0.9048], ["O", 0.5079, 0.4941, 0.5988], ["O", 0.3097, 0.9754, 0.6198], ["O", 0.405, 0.4464, 0.8401], ["O", 0.7065, 0.8549, 0.6631], ["Y", 0.2146, 0.3455, 0.8404], ["O", 0.5499, 0.2215, 0.9545], ["O", 0.3623, 0.8835, 0.4797], ["Y", 0.4028, 0.268, 0.7139], ["O", 0.8186, 0.5526, 0.8745], ["O", 0.0445, 0.3833, 0.6467], ["Ta", 0.1255, 0.1445, 0.9349], ["O", 0.6951, 0.5328, 0.9558], ["O", 0.8728, 0.8837, 0.8354], ["Ta", 0.1871, 0.3518, 0.6195], ["O", 0.3813, 0.2165, 0.8334], ["O", 0.3681, 0.3711, 0.9837], ["O", 0.9805, 0.2343, 0.946], ["O", 0.6372, 0.6094, 0.4779], ["O", 0.3061, 0.2997, 0.6559], ["O", 0.1231, 0.1688, 0.6138], ["O", 0.6178, 0.026, 0.6165], ["Ta", 0.5931, 0.7987, 0.7116], ["O", 0.7459, 0.0504, 0.9549]]}, "structure_after_r2scan": {"lattice_angstrom": [[11.229, 0.0, 0.0], [0.0, 11.229, 0.0], [0.0, 0.0, 30.967]], "sites_fractional": [["Ge", 0.0211, 0.0215, 0.4496], ["Ge", 0.2313, 0.2598, 0.4499], ["Ge", 0.9766, 0.4688, 0.4408], ["Ge", 0.2526, 0.779, 0.4586], ["Ge", 0.4767, 0.9788, 0.4598], ["Ge", 0.7588, 0.2717, 0.4498], ["Ge", 0.5209, 0.5095, 0.4563], ["Ge", 0.7424, 0.7155, 0.4587], ["Ge", 0.3734, 0.1233, 0.4124], ["Ge", 0.3642, 0.6223, 0.4165], ["Ge", 0.8703, 0.1249, 0.4078], ["Ge", 0.8693, 0.6239, 0.4038], ["Si", 0.1184, 0.3657, 0.3989], ["Si", 0.1358, 0.8863, 0.4057], ["Si", 0.6211, 0.3803, 0.4056], ["Si", 0.6258, 0.8701, 0.4164], ["Si", 0.2547, 0.0057, 0.362], ["Si", 0.2496, 0.5004, 0.3639], ["Si", 0.7439, 0.993, 0.3659], ["Si", 0.747, 0.4977, 0.3607], ["Ge", 0.9921, 0.2429, 0.3589], ["Ge", 0.0041, 0.7559, 0.3635], ["Ge", 0.4977, 0.2486, 0.3639], ["Ge", 0.499, 0.747, 0.3677], ["Ge", 0.1264, 0.1236, 0.3173], ["Ge", 0.3736, 0.3764, 0.3173], ["Ge", 0.1264, 0.6236, 0.3173], ["Ge", 0.3736, 0.8764, 0.3173], ["Ge", 0.6264, 0.1236, 0.3173], ["Ge", 0.8736, 0.3764, 0.3173], ["Ge", 0.6264, 0.6236, 0.3173], ["Ge", 0.8736, 0.8764, 0.3173], ["Ge", 0.0014, 0.9986, 0.271], ["Ge", 0.2486, 0.2514, 0.271], ["Ge", 0.0014, 0.4986, 0.271], ["Ge", 0.2486, 0.7514, 0.271], ["Ge", 0.5014, 0.9986, 0.271], ["Ge", 0.7486, 0.2514, 0.271], ["Ge", 0.5014, 0.4986, 0.271], ["Ge", 0.7486, 0.7514, 0.271], ["Ge", 0.3736, 0.1236, 0.2256], ["Ge", 0.3736, 0.6236, 0.2256], ["Ge", 0.8736, 0.1236, 0.2256], ["Ge", 0.8736, 0.6236, 0.2256], ["Si", 0.1264, 0.3764, 0.2256], ["Si", 0.1264, 0.8764, 0.2256], ["Si", 0.6264, 0.3764, 0.2256], ["Si", 0.6264, 0.8764, 0.2256], ["Si", 0.2486, 0.9986, 0.1813], ["Si", 0.2486, 0.4986, 0.1813], ["Si", 0.7486, 0.9986, 0.1813], ["Si", 0.7486, 0.4986, 0.1813], ["Ge", 0.0014, 0.2514, 0.1813], ["Ge", 0.0014, 0.7514, 0.1813], ["Ge", 0.5014, 0.2514, 0.1813], ["Ge", 0.5014, 0.7514, 0.1813], ["Ge", 0.1264, 0.1236, 0.136], ["Ge", 0.3736, 0.3764, 0.136], ["Ge", 0.1264, 0.6236, 0.136], ["Ge", 0.3736, 0.8764, 0.136], ["Ge", 0.6264, 0.1236, 0.136], ["Ge", 0.8736, 0.3764, 0.136], ["Ge", 0.6264, 0.6236, 0.136], ["Ge", 0.8736, 0.8764, 0.136], ["Ge", 0.007, 0.9973, 0.0884], ["Ge", 0.2495, 0.2472, 0.0898], ["Ge", 0.0007, 0.5018, 0.089], ["Ge", 0.2497, 0.7503, 0.0874], ["Ge", 0.509, 0.9977, 0.0888], ["Ge", 0.7442, 0.2531, 0.0899], ["Ge", 0.4957, 0.5058, 0.0902], ["Ge", 0.7528, 0.7455, 0.088], ["Ge", 0.3789, 0.1219, 0.0444], ["Ge", 0.3722, 0.6224, 0.0398], ["Ge", 0.8665, 0.1191, 0.0468], ["Ge", 0.8708, 0.6133, 0.0388], ["Si", 0.1283, 0.3782, 0.0464], ["Si", 0.1421, 0.8838, 0.0394], ["Si", 0.6217, 0.3864, 0.0469], ["Si", 0.641, 0.8792, 0.0425], ["Si", 0.295, 0.9835, 0.9949], ["Si", 0.2654, 0.4699, 0.9995], ["Si", 0.784, 0.9803, 0.9966], ["Si", 0.7487, 0.4726, 0.9956], ["Ge", 0.0051, 0.2396, 0.0073], ["Ge", 0.99, 0.7698, 0.0015], ["Ge", 0.4838, 0.2759, 0.0032], ["Ge", 0.5001, 0.768, 0.0004], ["O", 0.5209, 0.0469, 0.5072], ["O", 0.8368, 0.1663, 0.8701], ["O", 0.5035, 0.4118, 0.5018], ["Y", 0.4383, 0.6727, 0.5909], ["O", 0.2904, 0.0982, 0.7423], ["O", 0.8312, 0.7094, 0.5067], ["O", 0.2187, 0.5044, 0.6041], ["O", 0.4634, 0.7886, 0.6699], ["Y", 0.4413, 0.8263, 0.899], ["O", 0.9633, 0.9612, 0.7489], ["O", 0.4445, 0.0048, 0.8696], ["O", 0.104, 0.7672, 0.8666], ["Ta", 0.6966, 0.6539, 0.9062], ["O", 0.5977, 0.4528, 0.7853], ["Y", 0.9981, 0.8074, 0.539], ["O", 0.5746, 0.3066, 0.6836], ["O", 0.7617, 0.9704, 0.5527], ["O", 0.9118, 0.6988, 0.6736], ["O", 0.9555, 0.9392, 0.4894], ["O", 0.6372, 0.6906, 0.6022], ["O", 0.8955, 0.8921, 0.9821], ["O", 0.2251, 0.2413, 0.9007], ["O", 0.097, 0.8029, 0.6188], ["O", 0.0527, 0.0229, 0.9037], ["O", 0.7695, 0.201, 0.6053], ["Y", 0.3542, 0.9571, 0.6891], ["O", 0.8413, 0.3515, 0.7981], ["Y", 0.8708, 0.5297, 0.5349], ["O", 0.8538, 0.5343, 0.6123], ["O", 0.1178, 0.1444, 0.4783], ["O", 0.4931, 0.914, 0.7407], ["Ta", 0.616, 0.1775, 0.648], ["O", 0.5685, 0.6855, 0.8664], ["O", 0.2789, 0.0491, 0.947], ["O", 0.0424, 0.1737, 0.7113], ["O", 0.534, 0.2187, 0.7721], ["O", 0.1508, 0.5654, 0.6953], ["Y", 0.9376, 0.2014, 0.6517], ["Ta", 0.793, 0.9602, 0.7882], ["O", 0.539, 0.2295, 0.589], ["Ta", 0.924, 0.2255, 0.8248], ["O", 0.2625, 0.3782, 0.4831], ["O", 0.3973, 0.8854, 0.98], ["Ta", 0.7017, 0.5505, 0.7463], ["O", 0.029, 0.725, 0.946], ["O", 0.7423, 0.8668, 0.739], ["O", 0.6406, 0.986, 0.8077], ["Y", 0.7165, 0.262, 0.7438], ["O", 0.1501, 0.5342, 0.8679], ["Ta", 0.1078, 0.0608, 0.7467], ["O", 0.1248, 0.1289, 0.9967], ["O", 0.3252, 0.4227, 0.7481], ["Y", 0.4595, 0.6262, 0.8109], ["O", 0.1366, 0.3233, 0.5556], ["Ta", 0.7773, 0.6591, 0.6371], ["O", 0.1532, 0.9613, 0.6898], ["O", 0.8348, 0.7877, 0.5979], ["Y", 0.4538, 0.0368, 0.7985], ["Ta", 0.6717, 0.8707, 0.5947], ["O", 0.0135, 0.3386, 0.8558], ["O", 0.1028, 0.425, 0.7831], ["Y", 0.9499, 0.5184, 0.8218], ["O", 0.9407, 0.1663, 0.5415], ["Y", 0.1965, 0.5342, 0.5277], ["O", 0.5841, 0.281, 0.8687], ["Y", 0.0519, 0.6002, 0.6333], ["O", 0.52, 0.8527, 0.5691], ["Ta", 0.1298, 0.1514, 0.5442], ["O", 0.8034, 0.3511, 0.9771], ["O", 0.5682, 0.6802, 0.7557], ["Y", 0.7393, 0.2259, 0.9272], ["Ta", 0.1256, 0.9636, 0.6246], ["O", 0.8233, 0.1272, 0.7806], ["Ta", 0.7856, 0.1356, 0.5493], ["O", 0.6779, 0.6383, 0.6907], ["O", 0.1857, 0.5235, 0.96], ["O", 0.0277, 0.6179, 0.5632], ["O", 0.8205, 0.6098, 0.7781], ["O", 0.3574, 0.631, 0.5352], ["Ta", 0.5619, 0.3797, 0.5576], ["O", 0.5533, 0.7361, 0.9482], ["O", 0.29, 0.1369, 0.5433], ["Y", 0.9428, 0.866, 0.8969], ["O", 0.1838, 0.9104, 0.7843], ["O", 0.3474, 0.7754, 0.838], ["Ta", 0.5036, 0.3312, 0.8207], ["O", 0.0818, 0.6529, 0.7862], ["O", 0.7128, 0.207, 0.5007], ["O", 0.9589, 0.01, 0.6411], ["O", 0.7722, 0.7923, 0.9158], ["O", 0.7715, 0.4281, 0.7165], ["Y", 0.8921, 0.8853, 0.6887], ["Ta", 0.1902, 0.7667, 0.8114], ["O", 0.4795, 0.1037, 0.6745], ["O", 0.7524, 0.1492, 0.6856], ["O", 0.7188, 0.4118, 0.5539], ["O", 0.2969, 0.712, 0.9217], ["O", 0.0982, 0.9842, 0.5615], ["Ta", 0.1568, 0.6396, 0.9147], ["O", 0.0693, 0.148, 0.8003], ["Ta", 0.1959, 0.5328, 0.7498], ["O", 0.8574, 0.3857, 0.4689], ["Y", 0.4415, 0.0397, 0.5697], ["O", 0.1535, 0.7381, 0.4996], ["O", 0.0277, 0.516, 0.4905], ["O", 0.2963, 0.6617, 0.7721], ["Y", 0.4118, 0.166, 0.9023], ["O", 0.5011, 0.4867, 0.5946], ["O", 0.2982, 0.9721, 0.6201], ["O", 0.3958, 0.4537, 0.8379], ["O", 0.7, 0.85, 0.6601], ["Y", 0.2055, 0.3522, 0.8399], ["O", 0.542, 0.224, 0.9531], ["O", 0.361, 0.8809, 0.4791], ["Y", 0.3916, 0.2639, 0.7116], ["O", 0.8131, 0.5769, 0.874], ["O", 0.0353, 0.3792, 0.6441], ["Ta", 0.1229, 0.1421, 0.9336], ["O", 0.6918, 0.5468, 0.9559], ["O", 0.872, 0.8894, 0.8329], ["Ta", 0.1778, 0.3447, 0.6171], ["O", 0.3721, 0.2219, 0.8311], ["O", 0.3634, 0.3725, 0.9825], ["O", 0.9879, 0.2397, 0.9482], ["O", 0.6347, 0.6066, 0.4766], ["O", 0.2977, 0.2931, 0.6532], ["O", 0.1148, 0.1636, 0.6119], ["O", 0.6102, 0.02, 0.6147], ["Ta", 0.5874, 0.7998, 0.7102], ["O", 0.7415, 0.0513, 0.9547]]}, "definitions": "The barrier for holes is the channel's valence edge less the insulator's, and that for electrons is the insulator's conduction edge less the channel's. By our own rule, the glass's valence edge passes over one filled level for every 20 anions, which in oxides usually puts it 0.2 to 0.7 eV under the highest, and with nitrogen can put it further. Its conduction edge passes over up to as many empty levels that are spread over fewer than ten atoms.", "run_times": ["r²SCAN and HSE06 on the channel's crystal in our DFT code (8 atoms): 227 s on 16 vCPUs (AMD EPYC).", "melt, quench and vibrations of the glass with PET-MAD, 6 runs (96 atoms): 1,339 to 1,531 s each on 4 vCPUs (AMD EPYC).", "r²SCAN relaxation of the glass in our DFT code, 6 runs (96 atoms): 94 to 526 s each on 16 vCPUs (AMD EPYC, Intel Xeon).", "levels of the glass in our DFT code, once with HSE06 and twice with dielectric-dependent PBE0, 6 runs (96 atoms): 187 to 313 s each on 16 vCPUs (AMD EPYC, Intel Xeon).", "melt and quench of the insulator on the channel with PET-MAD, 10 runs (218 atoms): 567 to 1,190 s each on 16 vCPUs (AMD EPYC, Intel Xeon).", "r²SCAN relaxation of the stack in our DFT code, 10 runs (218 atoms): 176 to 530 s each on 16 vCPUs (AMD EPYC, Intel Xeon)."]}